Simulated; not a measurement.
{"formula": "BaZn2As2", "space_group": "Pnma", "property": "relaxed structure and ground state", "method": {"name": "r²SCAN+rVV10", "program": "dft", "in_general": "The crystal is relaxed with density functional theory in a plane-wave PAW code, using r²SCAN+rVV10, with spin. That is r²SCAN, a meta-GGA functional, with the nonlocal rVV10 term for dispersion forces. DFT starts from a learned potential's guess (PET-MAD or PET-OMat) where that lies near the starting structure, and from the starting structure too where the guess goes far. A few collinear magnetic orders are tried wherever a moment survives, and the relaxation keeps the starting symmetry unless such an order lowers it. All this is at 0 K, for perfectly ordered crystals, without zero-point energy, spin–orbit coupling or a Hubbard U."}, "values": {"volume_Å3_per_atom": 22.79, "density_g_per_cm3": 6.09, "formation_energy_eV_per_atom": -0.846, "cohesive_energy_eV_per_atom": 3.19, "band_gap_eV": 0.46, "least_direct_gap_eV": 0.46, "magnetic_order": "none"}, "structure": {"cell": {"a": 9.952, "b": 4.228, "c": 10.832}, "sites": [["Ba", "4c", 0.2464, 0.25, 0.3259], ["Zn", "4c", 0.0486, 0.25, 0.6174], ["Zn", "4c", 0.0983, 0.25, 0.0499], ["As", "4c", 0.3503, 0.25, 0.0396], ["As", "4c", 0.4781, 0.25, 0.66]], "relaxed_in": "r²SCAN+rVV10", "starting_structure": "a measured one from the Crystallography Open Database", "before_relaxation": {"space_group": "Pnma", "cell": {"a": 10.01, "b": 4.246, "c": 10.91}, "sites": [["Ba", "4c", 0.2465, 0.25, 0.3248], ["Zn", "4c", 0.0498, 0.25, 0.6154], ["Zn", "4c", 0.0964, 0.25, 0.05], ["As", "4c", 0.348, 0.25, 0.0386], ["As", "4c", 0.4792, 0.25, 0.6618]]}}, "measured": ["Measured at an unlisted temperature: a = 10.010 Å, b = 4.246 Å and c = 10.910 Å (Zeitschrift für Naturforschung B 33, 151, 1978; COD 7221354). The relaxed volume is 1.7% smaller. In the measured cell, the relaxed fractional coordinates put every atom within 0.03 Å of its measured place."], "notes_on_the_results": {"notes": ["Relaxed BaZn₂As₂: space group Pnma, 20 atoms in the primitive cell, 22.79 Å³ per atom, 6.09 g/cm³", "Neighbours: Ba has 7 As at 3.27 to 3.56 Å and 9 Zn at 3.33 to 3.75 Å [2 more As at 4.20 to 4.29 Å]. Zn1 has 4 As (2 at 2.49, 1 at 2.51 and 1 at 2.61 Å) [ZnAs₄, with angles of 95, 115 and 116°]. Zn2 has 4 As (1 at 2.51, 2 at 2.54 and 1 at 2.57 Å) and 2 Zn at 3.08 Å [ZnAs₄ tetrahedron, angles 106 to 115°]. As1 has 4 Zn (2 at 2.49, 1 at 2.51 and 1 at 2.61 Å) and 3 Ba (1 at 3.27 and 2 at 3.28 Å). As2 has 4 Zn (1 at 2.51, 2 at 2.54 and 1 at 2.57 Å) and 4 Ba (2 at 3.47 and 2 at 3.56 Å).", "Formation energy: −0.846 eV per atom, from bcc Ba (space group Im-3m), hcp Zn (space group P6_3/mmc) and grey As (space group R-3m).", "Magnetism: no moments survive from a start with parallel spins.", "Band gap (r²SCAN+rVV10): 0.46 eV, direct, at Γ."]}, "run_times": {"this_calculation": ["r²SCAN+rVV10 single point, 3 runs (20 atoms): from 18 s (84 k-points) to 67 s (24 k-points, spin-polarised) on 4 vCPUs, summing to 1.9 min.", "r²SCAN+rVV10 relaxation (20 atoms, 40 k-points, 5 steps): 1.8 min on 4 vCPUs (AMD EPYC 7R43).", "r²SCAN+rVV10 single point with band energies, 2 runs (20 atoms, 60 k-points): 14 s (bands at 4 k-points) and 59 s (bands at 84 k-points) on 4 vCPUs.", "Together these used 20 vCPU-minutes."]}}